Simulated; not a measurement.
{"formula": "Sr2MgAg2", "space_group": "C2/c", "property": "optical response and colour of a metal", "method": {"name": "r²SCAN", "program": "dft", "known_error": "In our tests on 21 metals, its reflectance near 633 nm missed the measured one by 4 percentage points in the median, but by 19 to 28 in copper, TiN and AuAl₂, and in an earlier test by 38 in VN."}, "notes": ["The spectrum is that of independent particles, without local fields or spin–orbit coupling. The free electrons' damping isn't calculated, but taken as 0.1 eV. The transitions between bands are smeared by 0.1 eV, and their lifetimes, which would smooth peaks and dips, are left out.", "A reflectance is a flat surface's at normal incidence, and the colour is that of its mirror reflection in daylight. They and ε are means over polarisations. The film is free-standing and has that mean ε, and the sunlight is AM1.5G. The sphere is far smaller than the wavelength, and a value for a range is a mean over photon energy.", "r²SCAN puts the filled d bands of Ag too high, so any transitions from them begin too low, in a true metal by some tenths of an eV.", "The lowest plasmon is taken as the first energy at which ε₁ rises through zero with an ε₂ under 2, or under 5 if that zero is sharp. The strongest peak of energy loss can lie far higher."], "values": {"unscreened_plasma_energy_of_free_electrons_eV": 3.7, "least_unscreened_plasma_energy_over_polarisations_eV": 3.48, "polarisation_of_plasmon_and_onset": "in the direction in which the crystal conducts best", "lowest_plasmon_eV": 4.37, "interband_onset_eV": null, "width_of_clear_window_above_plasmon_eV": 0.0, "reflectance_percent": {"450 nm": 72, "550 nm": 73, "633 nm": 76, "650 nm": 76}, "permittivity_at_633_nm": {"ε1": -12, "ε2": 8.0}, "interband_ε2": {"0.5 eV": 91, "0.75 eV": 54, "1 eV": 36, "1.25 eV": 23, "1.5 eV": 15, "2 eV": 7.4, "3 eV": 2.6, "5 eV": 2.5}, "plasmonic_quality_−ε1/ε2_at_633_nm": 1.5, "colour_CIELAB": {"L*": 89, "a*": 1, "b*": 2, "C*": 2}, "sunlight_absorbed_by_an_opaque_piece_percent": 25, "daylight_through_a_10_nm_film_percent": 46, "width_of_hyperbolic_range_eV": 0.0, "absorption_of_a_small_sphere_in_water_um2_per_um3": {"400 to 700 nm": 41, "700 to 1350 nm": 4.1}, "mean_interband_ε2_from_800_to_2500_nm": 40}, "structure": {"cell": {"a": 11.224, "b": 6.306, "c": 8.569, "beta": 103.95}, "sites": [["Sr", "8f", 0.1479, 0.1397, 0.1467], ["Mg", "4e", 0, 0.6268, 0.25], ["Ag", "8f", 0.1375, 0.3589, 0.5028]], "relaxed_in": "r²SCAN", "starting_structure": "a calculated one, made by putting other elements into a structure from the Materials Project or the Crystallography Open Database and relaxing it with the learned potential PET-OMat"}, "ground_state": {"method": "r²SCAN", "program": "dft", "energy_above_hull_meV_per_atom": 10, "magnetic_order": "none"}, "notes_on_the_results": {"notes": ["The free electrons' plasma energy is 3.70 eV (4.1 at 32° from c, 3.5 at 46° from a and 3.5 along b). The plasmon is given for light polarised in the direction in which the crystal conducts best. With the transitions between bands, the lowest plasmon lies at 4.37 eV, where that polarisation's ε₁ rises through zero and ε₂, with the free electrons' part, is 1.1.", "Up to 8 eV, the mean ε₂ of the transitions between bands has a local peak of 3.6 at 5.7 eV. For light polarised in the direction in which the crystal conducts best, the ε₂ of the transitions between bands is already over 1 at 0.3 eV, the lowest energy that is looked at, so no onset is given. It is over 1 at the plasmon, so no clear window, in which it would stay under 1, opens there.", "At 633 nm, by axis, ε is −14 + 6.9i at 15° from a, −12 + 6.9i at 29° from c and −10 + 10i along b. Depending on the polarisation, the reflectance runs from 68 to 83%, a contrast of 15 points.", "Between 0.5 and 5 eV, a small sphere of it in water absorbs with its most prominent peak at 3.33 eV, where its cross-section for each volume is 177 μm² per μm³ and ε is −3.5 + 1.7i for the polarisation that absorbs most. The sphere's plasmon needs ε₁ near −3.5 and a small ε₂.", "From 5.64 eV to 6.07 eV, ε₁ is negative for one polarisation and positive for another, and that is the widest of several such stretches. But to count as hyperbolic it has to be larger in size than ε₂ in both, and no such range is 0.05 eV wide. Within that stretch it comes nearest at 5.72 eV, where ε is −0.23 + 3.2i at 13° from a and 0.28 + 3.4i at 27° from c."]}, "run_times": {"this_property": ["r²SCAN single point with independent-particle optics (10 atoms, 200 k-points, 100-point k-mesh for the optics, 170 bands, k·p interpolation between the k-points): 41 s on 16 vCPUs (AMD EPYC)."]}}